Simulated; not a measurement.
{"formula": "Dy2O3", "space_group": "Ia-3", "property": "surface energy and band edges", "of": {"face": "(1 1 0)", "terminations": ["DyO2, with O at 0.18 Å beneath it as cut", "Dy, with Dy2O6 at 0.24 Å, Dy at 0.49 Å, DyO2 at 1.85 Å, O at 2.03 Å, 2 Dy at 2.12 Å, O at 2.20 Å, DyO2 at 2.38 Å and Dy3O6 at 3.96 Å beneath it as cut"]}, "method": {"name": "r²SCAN on a slab, with HSE06 for the band edges that are marked so", "program": "our DFT code", "known_error": "In our tests on ten faces, ionisation energies were on average 0.4 eV off in HSE06 and 0.8 in r²SCAN, and up to 1.1 and 1.7 too low (MgO), and seven faces' affinities 0.3 and 0.4 eV off on average, and up to 0.9 and 1.2; the surface energy is untested."}, "notes": ["The band edges are the crystal's own, and leave out the face's states in the gap, which either side may hold.", "The cut breaks 15.1 Dy–O (2.25 to 2.33 Å) bonds per nm², for the two new faces together.", "The slab's two sides differ, so its energy and stress are their means, and any pair of numbers is in the order of the terminations.", "The band edges leave out the 4f levels of Dy, which may really lie in the gap and set the ionisation energy or the affinity.", "The slab is bare and stoichiometric. A learned potential (PET-OMat) chose its cut and starting positions, from which r²SCAN relaxed it, with its middle held. A reconstruction may have been missed.", "The remaining notes are on the crystal's structure and ground state.", "Dy is calculated as trivalent, with its 4f electrons held in the core, so their moment and levels are left out. Its PAW file is pslibrary's, regenerated with an added f projector that was set by agreement with VASP.", "The gap in r²SCAN is usually too narrow, but the 4f levels that are left out, above all Pr's and Tb's, can really lie inside a wide gap, and make the real one narrower still."], "caution": "Some of these results are doubtful; see the notes after them.", "structure": {"cell": {"a": 10.598}, "sites": [["Dy", "8a", 0, 0, 0], ["Dy", "24d", 0.2825, 0, 0.25], ["O", "48e", 0.0986, 0.141, 0.6295]], "relaxed_in": "r²SCAN", "starting_structure": "a calculated one from the Materials Project", "slab": {"atoms": 120, "thickness_A": 22.5, "surface_cell": {"a": 9.18, "b": 9.18, "gamma": 109.5}}}, "values": {"mean_surface_energy_J_per_m2": 1.38, "ionisation_energy_eV": [5.34, 5.13], "electron_affinity_eV": [0.84, 0.64], "ionisation_energy_hse06_eV": [5.99, 5.78], "electron_affinity_hse06_eV": [0.5, 0.3], "filled_surface_states_above_valence_top_eV": 0.42, "empty_surface_states_below_conduction_bottom_eV": 0.68, "mean_tensile_surface_stress_averaged_over_directions_N_per_m": 0.3, "outer_atoms_move_out_from_slab_middle_A": [{"O": -0.06, "Dy": -0.19}, {"Dy": -0.18}]}, "ground_state": {"method": "r²SCAN", "program": "our DFT code", "energy_above_hull_meV_per_atom": 0, "magnetic_order_without_4f_moments": "none"}, "notes_on_the_results": {"notes": ["The lowest of the face's empty states lies only 1.32 eV under the lower of the two vacuum levels. If it's on that side, it may reach well outside the face.", "The remaining notes are on the crystal's structure and ground state.", "Only estimates put some other structures of this formula higher, so one may still be lower. They rest partly on a stored DFT result in VASP's r²SCAN+rVV10, shifted by a fit to the scale of our DFT code's r²SCAN, and partly on a structure that a learned potential relaxed, and DFT didn't."]}, "run_times": {"this_property": ["The learned potential PET-OMat, first guess at the structure, which DFT may not use (40 atoms): 16 s on 4 vCPUs (AMD EPYC).", "The learned potential PET-OMat, screening and relaxations of candidate slabs, 5 runs: from 9 s (at most 128 atoms) to 4.4 min (at most 200 atoms, 5 faces) on 16 vCPUs, summing to 10 min.", "Our DFT code, r²SCAN relaxation in a fixed cell, 6 runs (cell with vacuum): from 36 s (80 atoms, 4 k-points, 5 steps) to 8.1 min (320 atoms, 2 k-points, 4 steps) on 16 vCPUs, summing to 18 min.", "Our DFT code, r²SCAN single point, 11 runs: from 15 s (40 atoms, 22 k-points) to 4.6 min (320 atoms, 2 k-points, cell with vacuum) on 16 vCPUs (AMD EPYC), summing to 16 min.", "Our DFT code, r²SCAN single point, 2 runs (40 atoms): 22 s (32 k-points) and 48 s (36 k-points) on 4 vCPUs.", "Our DFT code, r²SCAN single point with band energies, 3 runs (cell with vacuum): from 2.5 min (120 atoms, 9 k-points, bands at 14 k-points) to 11 min (320 atoms, 2 k-points, bands at 9 k-points) on 16 vCPUs (AMD EPYC), summing to 17 min.", "Our DFT code, r²SCAN single point with band energies, 2 runs (40 atoms, bands at 1 k-point): 14 s (2×2×2 k-mesh) and 17 s (3×3×3 k-mesh) on 4 vCPUs (AMD EPYC).", "Our DFT code, HSE06 single point with band energies (40 atoms, 2×2×2 k-mesh, bands at 1 k-point): 1.9 min on 16 vCPUs (AMD EPYC).", "Our DFT code, HSE06 single point, 2 runs (cell with vacuum): 30 min (160 atoms, 1 k-point) and 33 min (80 atoms, 4 k-points) on 32 vCPUs.", "Our DFT code, HSE06 single point, out of memory (200 atoms, 2 k-points, cell with vacuum): 84 s on 16 vCPUs (Intel Xeon).", "Together these used 51 vCPU-hours.", "These runs were for 3 cuts of its faces together."]}}